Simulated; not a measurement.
{"formula": "TaNb2Ru", "space_group": "F-43m", "property": "Mössbauer parameters", "of": {"nucleus": "99Ru"}, "method": {"name": "r²SCAN", "program": "dft", "known_error": "In our tests its isomer shifts missed 11 measured ones by 0.06 mm/s on average, of a range of 1.9."}, "notes": ["The parameters are for atoms at rest. Velocities are for the γ ray of 89.4 keV.", "The isomer shift is against Ru metal, from the density at the nucleus by a straight line that is fitted to the measured shifts of 11 sites. Four of those are complex ions, which we calculated in salts of our own choice.", "The values leave out spin–orbit coupling."], "structure": {"cell": {"a": 6.428}, "sites": [["Ta", "4a", 0, 0, 0], ["Nb", "4b", 0.5, 0.5, 0.5], ["Nb", "4c", 0.25, 0.25, 0.25], ["Ru", "4d", 0.75, 0.75, 0.75]], "relaxed_in": "r²SCAN", "starting_structure": "a calculated one from the Open Quantum Materials Database"}, "values": {"sites": {"Ru": {"isomer_shift_mm_per_s": 0.06, "quadrupole_coupling_mm_per_s": 0}}}, "ground_state": {"method": "r²SCAN", "program": "dft", "energy_above_hull_meV_per_atom": 18, "magnetic_order": "none"}, "notes_on_the_results": {"notes": ["By Löwdin's projections, Ru's d orbitals hold 7.22 electrons. These counts move charge from anions to cations, so they compare only between sites with like neighbours, and to about 0.03 electron."]}, "run_times": {"this_property": ["r²SCAN single point with electric field gradients, 2 runs (4 atoms): 16 s (18×18×18 k-mesh) and 30 s (25×25×25 k-mesh) on 4 vCPUs (AMD EPYC).", "r²SCAN single point (4 atoms, 15×15×15 k-mesh): 12 s on 4 vCPUs (AMD EPYC).", "Together these used 3.9 vCPU-minutes."]}}